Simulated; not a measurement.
{"formula": "Ni3Sb2Se2", "space_group": "C2/m", "property": "orbital make-up of the electronic states", "method": {"name": "r²SCAN, with Löwdin's projections of the states", "program": "our DFT code", "known_error": "In our tests on 61 crystals, our DFT code and VASP agreed within 0.05 eV on a centre and 1 point on a share nine times in ten, but another choice of orbitals often changes a share by 10 to 60% of itself, and typically moves a centre by 0.1 eV, or by 0.3 for an early metal's d and 0.7 for a metal's p."}, "notes": ["Our DFT code projects the states on free atoms' orbitals, made orthogonal by Löwdin's method, and our own script averages over energy, so counts and shares are approximate.", "A shell's centre is the mean energy of the middle 80% of its filled states, over all its element's atoms, and its marks are the means around their 10% and 90% points. Its count includes its share of the bonds, so a formally empty shell has one too.", "Energies are from the Fermi level, and states are counted down to −12 eV, or −17 for Sb 5s, Sb 5p and Se 4p. A shell may have gaps between its marks, so its centre is a mean and needn't be a level. Weight in a distant band can pull a mark far out, and the centre too.", "Densities of states are of both spins, and are converged to about 5%, except beside narrow peaks and in dips. Those at the Fermi level are averaged over about 0.1 eV, so beside a steep edge they take in its tail.", "The rest of the states lies in shells that aren't named, such as most elements' outer s, or in no orbital, as between the atoms. Most metals' empty p shells aren't projected on, so their neighbours' counts and shares take in part of that weight.", "These states are calculated without spin–orbit coupling, which would split Sb 5p and Se 4p."], "caution": "The crystal's structure or ground state is in some doubt; see the notes after the results.", "structure": {"cell": {"a": 11.918, "b": 3.844, "c": 6.373, "beta": 120.89}, "sites": [["Ni", "2a", 0, 0, 0], ["Ni", "4i", 0.261, 0, 0.2288], ["Sb", "4i", 0.3647, 0, 0.6975], ["Se", "4i", 0.1219, 0, 0.7896]], "relaxed_in": "r²SCAN", "starting_structure": "a calculated one from the Alexandria database"}, "values": {"filled_shells": {"Ni 3d": {"electrons_per_atom": 8.8, "centre_eV": -2.31, "lower_mark_eV": -4.1, "upper_mark_eV": -1.1}, "Sb 5s": {"electrons_per_atom": 1.8, "centre_eV": -9.73, "lower_mark_eV": -11.6, "upper_mark_eV": -4.2}, "Sb 5p": {"electrons_per_atom": 3.3, "centre_eV": -3.81, "lower_mark_eV": -7.4, "upper_mark_eV": -0.9}, "Se 4p": {"electrons_per_atom": 4.5, "centre_eV": -4.19, "lower_mark_eV": -6.3, "upper_mark_eV": -1.1}}, "states_at_the_fermi_level_per_eV_per_atom": 0.6, "mean_states_per_eV_per_atom_in_ranges_from_the_fermi_level": {"−1.5 to 0 eV": 0.69, "−0.3 to 0 eV": 0.56, "0 to 0.3 eV": 0.52, "0 to 1.5 eV": 0.48}, "shares_at_the_fermi_level_percent": {"Ni 3d": 47, "Se 4p": 26, "Sb 5p": 18, "Sb 5s": 5, "the rest": 5}, "states_at_the_fermi_level_per_eV_per_atom_of_its_element": {"Ni 3d": 0.66, "Sb 5s": 0.096, "Sb 5p": 0.37, "Se 4p": 0.54}}, "ground_state": {"method": "r²SCAN", "program": "our DFT code", "energy_above_hull_meV_per_atom": 46, "magnetic_order": "none"}, "notes_on_the_results": {"notes": ["Within 1.5 eV of the Fermi level the density of states, per eV and atom and averaged over about 0.1 eV, is highest (1.18) at the lower end of that range. Within 1.5 eV of the Fermi level it is lowest (0.45) at +0.65 eV.", "The remaining notes are on the crystal's structure and ground state.", "Learned potentials relaxed some other structures of this formula and put them higher, and DFT didn't calculate them, so one may still be lower."]}, "run_times": {"this_property": ["Our DFT code, r²SCAN single point with density of states (7 atoms, 700 k-points, 3,888-point k-mesh for the density of states): 40 s on 16 vCPUs (AMD EPYC)."]}}